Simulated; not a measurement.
{"material": "amorphous Al₀.₉P₀.₁O₁.₆ on GaN", "family": "amorphous insulators on GaN and silicon carbide", "design": {"channel": "GaN", "host": "Al", "guest": "P", "share": 0.1, "nitrogen": 0}, "what": "one periodic stack of amorphous Al₀.₉P₀.₁O₁.₆ and GaN(0001), with two interfaces", "formula": "Al45Ga120H18N120O89P5", "method": "Quenched from the melt with the learned potential PET-MAD, and partly relaxed in r²SCAN with the channel's inner planes held. The barriers use this stack's line-up, HSE06 edges for the channel, and dielectric-dependent PBE0 edges for the vibrating glass. The channel is two mirrored halves, whose backs are capped with hydrogen and face each other across a gap.", "check_against_measurements": {"summary": "Barriers for holes were compared with 18 photoemission values from three groups, mostly of simple oxides on GaN. A change of insulator within one group's values was 0.63 eV off, against 1.03 eV for predicting no change, but among the metal oxides alone it was hardly better than predicting no change. Barriers for electrons failed the same check (1.6 eV off, no better than no change), and oxynitrides, the interface's own dipole and the other properties are unchecked.", "properties": {"barrier for holes": {"bar": "missed, with an error in a change of 0.63 eV, where 0.5 was allowed and predicting no change gives 1.03", "least_change_taken_as_resolved": "0.65 eV"}}, "failed": {"barrier for electrons": "an error in a change of 1.63 eV, against a bar of 0.50 and 1.60 for predicting no change"}}, "known_limit": "Against 12 measured cases on GaN and SiC, ten of this method's conduction edges were within about 0.8 eV, as often high as low. MgO's was about 3 eV too low, and that of an oxide of Al and Ti 1.5 eV too high. So a change in the barrier for electrons between insulators was no better than predicting none.", "caveats": ["By our own rule, a cell is partly crystallised if its cations' strongest Bragg peak is over half a perfect crystal's. Glassy ones have 0.15 to 0.4 of it, and some lie between.", "The hybrid's gaps of these glasses can miss those of real films by about 2 eV either way. Silica's is 9.9 eV against a measured 8.9 (Afanas'ev and Stesmans, 2000), and MgO's barriers on GaN are 2.3 eV for holes and 0.1 for electrons, against a measured 1.2 and 2.8 (Supardan and colleagues, 2019)."], "against_photoemission": "This very pair wasn't compared. In the check's Al₂O₃ on GaN, the insulator's conduction edge over the channel's valence edge is 0.13 eV above the median of 3 series of measurements (whose values span 0.8 eV), and the barrier for holes is within 0.1 eV of the median of 2 series of measurements (whose values span 0.8 eV). This design may miss by another amount.", "quench_ps": 13.8, "partly_crystallised": false, "strongest_bragg_peak_of_the_cations": 0.199, "barriers_ev": {"electrons": 2.778, "holes": 1.649}, "r2scan_gap_at_one_k_point_ev": 1.595, "largest_force_left_ev_angstrom": 0.051, "structure_from_learned_potential": {"lattice_angstrom": [[9.567, 5.524, 0.0], [-9.567, 5.524, 0.0], [0.0, 0.0, 45.134]], "sites_fractional": [["Ga", 0.9941, 0.4944, 0.6215], ["Ga", 0.1602, 0.8266, 0.6225], ["Ga", 0.9989, 0.9965, 0.6189], ["Ga", 0.1653, 0.3274, 0.6192], ["Ga", 0.3302, 0.6602, 0.6209], ["Ga", 0.3319, 0.1622, 0.6211], ["Ga", 0.5035, 0.4995, 0.6192], ["Ga", 0.6645, 0.8365, 0.6249], ["Ga", 0.4922, 0.9952, 0.6298], ["Ga", 0.6671, 0.3316, 0.6203], ["Ga", 0.8301, 0.6671, 0.6203], ["Ga", 0.8316, 0.1604, 0.6234], ["N", 0.1626, 0.6597, 0.6085], ["N", 0.3313, 0.9937, 0.6096], ["N", 0.167, 0.1626, 0.6058], ["N", 0.3331, 0.4946, 0.606], ["N", 0.4967, 0.8344, 0.6096], ["N", 0.4995, 0.3291, 0.6073], ["N", 0.6643, 0.6705, 0.6073], ["N", 0.8305, 0.9947, 0.6074], ["N", 0.6633, 0.1622, 0.6091], ["N", 0.8319, 0.5002, 0.6068], ["N", 0.9972, 0.8291, 0.6059], ["N", 0.9983, 0.3298, 0.608], ["Ga", 0.1662, 0.6658, 0.5646], ["Ga", 0.3345, 0.9985, 0.5655], ["Ga", 0.167, 0.166, 0.5632], ["Ga", 0.3334, 0.4996, 0.5634], ["Ga", 0.5005, 0.8352, 0.5657], ["Ga", 0.4999, 0.3324, 0.5638], ["Ga", 0.6668, 0.6687, 0.5641], ["Ga", 0.832, 0.9988, 0.5644], ["Ga", 0.6656, 0.1647, 0.5655], ["Ga", 0.8334, 0.5003, 0.5637], ["Ga", 0.0, 0.8328, 0.5635], ["Ga", 0.999, 0.3323, 0.5644], ["N", 0.0, 0.5, 0.5499], ["N", 0.1667, 0.8333, 0.5499], ["N", 0.0, 0.0, 0.5499], ["N", 0.1667, 0.3333, 0.5499], ["N", 0.3333, 0.6667, 0.5499], ["N", 0.3333, 0.1667, 0.5499], ["N", 0.5, 0.5, 0.5499], ["N", 0.6667, 0.8333, 0.5499], ["N", 0.5, 0.0, 0.5499], ["N", 0.6667, 0.3333, 0.5499], ["N", 0.8333, 0.6667, 0.5499], ["N", 0.8333, 0.1667, 0.5499], ["Ga", 0.0, 0.5, 0.5066], ["Ga", 0.1667, 0.8333, 0.5066], ["Ga", 0.0, 0.0, 0.5066], ["Ga", 0.1667, 0.3333, 0.5066], ["Ga", 0.3333, 0.6667, 0.5066], ["Ga", 0.3333, 0.1667, 0.5066], ["Ga", 0.5, 0.5, 0.5066], ["Ga", 0.6667, 0.8333, 0.5066], ["Ga", 0.5, 0.0, 0.5066], ["Ga", 0.6667, 0.3333, 0.5066], ["Ga", 0.8333, 0.6667, 0.5066], ["Ga", 0.8333, 0.1667, 0.5066], ["N", 0.1667, 0.6667, 0.4924], ["N", 0.3333, 1.0, 0.4924], ["N", 0.1667, 0.1667, 0.4924], ["N", 0.3333, 0.5, 0.4924], ["N", 0.5, 0.8333, 0.4924], ["N", 0.5, 0.3333, 0.4924], ["N", 0.6667, 0.6667, 0.4924], ["N", 0.8333, 1.0, 0.4924], ["N", 0.6667, 0.1667, 0.4924], ["N", 0.8333, 0.5, 0.4924], ["N", 0.0, 0.8333, 0.4924], ["N", 1.0, 0.3333, 0.4924], ["Ga", 0.1667, 0.6667, 0.449], ["Ga", 0.3333, 1.0, 0.449], ["Ga", 0.1667, 0.1667, 0.449], ["Ga", 0.3333, 0.5, 0.449], ["Ga", 0.5, 0.8333, 0.449], ["Ga", 0.5, 0.3333, 0.449], ["Ga", 0.6667, 0.6667, 0.449], ["Ga", 0.8333, 1.0, 0.449], ["Ga", 0.6667, 0.1667, 0.449], ["Ga", 0.8333, 0.5, 0.449], ["Ga", 0.0, 0.8333, 0.449], ["Ga", 1.0, 0.3333, 0.449], ["N", 0.0, 0.5, 0.4348], ["N", 0.1667, 0.8333, 0.4348], ["N", 0.0, 0.0, 0.4348], ["N", 0.1667, 0.3333, 0.4348], ["N", 0.3333, 0.6667, 0.4348], ["N", 0.3333, 0.1667, 0.4348], ["N", 0.5, 0.5, 0.4348], ["N", 0.6667, 0.8333, 0.4348], ["N", 0.5, 0.0, 0.4348], ["N", 0.6667, 0.3333, 0.4348], ["N", 0.8333, 0.6667, 0.4348], ["N", 0.8333, 0.1667, 0.4348], ["Ga", 0.0, 0.5, 0.3915], ["Ga", 0.1667, 0.8333, 0.3915], ["Ga", 0.0, 0.0, 0.3915], ["Ga", 0.1667, 0.3333, 0.3915], ["Ga", 0.3333, 0.6667, 0.3915], ["Ga", 0.3333, 0.1667, 0.3915], ["Ga", 0.5, 0.5, 0.3915], ["Ga", 0.6667, 0.8333, 0.3915], ["Ga", 0.5, 0.0, 0.3915], ["Ga", 0.6667, 0.3333, 0.3915], ["Ga", 0.8333, 0.6667, 0.3915], ["Ga", 0.8333, 0.1667, 0.3915], ["N", 0.1667, 0.6667, 0.3773], ["N", 0.3333, 1.0, 0.3773], ["N", 0.1667, 0.1667, 0.3773], ["N", 0.3333, 0.5, 0.3773], ["N", 0.5, 0.8333, 0.3773], ["N", 0.5, 0.3333, 0.3773], ["N", 0.6667, 0.6667, 0.3773], ["N", 0.8333, 1.0, 0.3773], ["N", 0.6667, 0.1667, 0.3773], ["N", 0.8333, 0.5, 0.3773], ["N", 0.0, 0.8333, 0.3773], ["N", 1.0, 0.3333, 0.3773], ["H", 0.3333, 1.0, 0.3547], ["H", 0.1667, 0.1667, 0.3547], ["H", 0.3333, 0.5, 0.3547], ["H", 0.5, 0.8333, 0.3547], ["H", 0.6667, 0.6667, 0.3547], ["H", 0.6667, 0.1667, 0.3547], ["H", 0.8333, 0.5, 0.3547], ["H", 0.0, 0.8333, 0.3547], ["H", 1.0, 0.3333, 0.3547], ["Ga", 0.0076, 0.4992, 0.0011], ["Ga", 0.1673, 0.8382, 0.0004], ["Ga", 0.0016, 0.999, 1.0], ["Ga", 0.1728, 0.3326, 0.0006], ["Ga", 0.3397, 0.6699, 0.9995], ["Ga", 0.3403, 0.1686, 0.9987], ["Ga", 0.5019, 0.4987, 0.0012], ["Ga", 0.6664, 0.8345, 0.002], ["Ga", 0.5029, 0.9978, 0.0009], ["Ga", 0.6675, 0.3325, 0.9961], ["Ga", 0.8291, 0.6692, 0.997], ["Ga", 0.8333, 0.1636, 0.008], ["N", 0.171, 0.6714, 0.0132], ["N", 0.3374, 0.0017, 0.014], ["N", 0.17, 0.1619, 0.0142], ["N", 0.3342, 0.5012, 0.0142], ["N", 0.5016, 0.8343, 0.0158], ["N", 0.5056, 0.3327, 0.0145], ["N", 0.666, 0.6671, 0.0148], ["N", 0.8366, 0.999, 0.0159], ["N", 0.6685, 0.1685, 0.0143], ["N", 0.8367, 0.5014, 0.0104], ["N", 0.996, 0.8304, 0.0138], ["N", 0.0025, 0.3288, 0.0155], ["Ga", 0.1683, 0.6684, 0.0572], ["Ga", 0.3337, 0.0008, 0.0573], ["Ga", 0.1675, 0.1655, 0.0573], ["Ga", 0.3339, 0.5006, 0.0575], ["Ga", 0.5, 0.8333, 0.0582], ["Ga", 0.5006, 0.3327, 0.0573], ["Ga", 0.6668, 0.6663, 0.0577], ["Ga", 0.834, 0.9984, 0.059], ["Ga", 0.665, 0.1674, 0.0581], ["Ga", 0.8328, 0.5002, 0.056], ["Ga", 0.9988, 0.8323, 0.0571], ["Ga", 0.0019, 0.3339, 0.0589], ["N", 0.0, 0.5, 0.0717], ["N", 0.1667, 0.8333, 0.0717], ["N", 0.0, 0.0, 0.0717], ["N", 0.1667, 0.3333, 0.0717], ["N", 0.3333, 0.6667, 0.0717], ["N", 0.3333, 0.1667, 0.0717], ["N", 0.5, 0.5, 0.0717], ["N", 0.6667, 0.8333, 0.0717], ["N", 0.5, 0.0, 0.0717], ["N", 0.6667, 0.3333, 0.0717], ["N", 0.8333, 0.6667, 0.0717], ["N", 0.8333, 0.1667, 0.0717], ["Ga", 0.0, 0.5, 0.1151], ["Ga", 0.1667, 0.8333, 0.1151], ["Ga", 0.0, 0.0, 0.1151], ["Ga", 0.1667, 0.3333, 0.1151], ["Ga", 0.3333, 0.6667, 0.1151], ["Ga", 0.3333, 0.1667, 0.1151], ["Ga", 0.5, 0.5, 0.1151], ["Ga", 0.6667, 0.8333, 0.1151], ["Ga", 0.5, 0.0, 0.1151], ["Ga", 0.6667, 0.3333, 0.1151], ["Ga", 0.8333, 0.6667, 0.1151], ["Ga", 0.8333, 0.1667, 0.1151], ["N", 0.1667, 0.6667, 0.1293], ["N", 0.3333, 1.0, 0.1293], ["N", 0.1667, 0.1667, 0.1293], ["N", 0.3333, 0.5, 0.1293], ["N", 0.5, 0.8333, 0.1293], ["N", 0.5, 0.3333, 0.1293], ["N", 0.6667, 0.6667, 0.1293], ["N", 0.8333, 1.0, 0.1293], ["N", 0.6667, 0.1667, 0.1293], ["N", 0.8333, 0.5, 0.1293], ["N", 0.0, 0.8333, 0.1293], ["N", 1.0, 0.3333, 0.1293], ["Ga", 0.1667, 0.6667, 0.1726], ["Ga", 0.3333, 1.0, 0.1726], ["Ga", 0.1667, 0.1667, 0.1726], ["Ga", 0.3333, 0.5, 0.1726], ["Ga", 0.5, 0.8333, 0.1726], ["Ga", 0.5, 0.3333, 0.1726], ["Ga", 0.6667, 0.6667, 0.1726], ["Ga", 0.8333, 1.0, 0.1726], ["Ga", 0.6667, 0.1667, 0.1726], ["Ga", 0.8333, 0.5, 0.1726], ["Ga", 0.0, 0.8333, 0.1726], ["Ga", 1.0, 0.3333, 0.1726], ["N", 0.0, 0.5, 0.1868], ["N", 0.1667, 0.8333, 0.1868], ["N", 0.0, 0.0, 0.1868], ["N", 0.1667, 0.3333, 0.1868], ["N", 0.3333, 0.6667, 0.1868], ["N", 0.3333, 0.1667, 0.1868], ["N", 0.5, 0.5, 0.1868], ["N", 0.6667, 0.8333, 0.1868], ["N", 0.5, 0.0, 0.1868], ["N", 0.6667, 0.3333, 0.1868], ["N", 0.8333, 0.6667, 0.1868], ["N", 0.8333, 0.1667, 0.1868], ["Ga", 0.0, 0.5, 0.2302], ["Ga", 0.1667, 0.8333, 0.2302], ["Ga", 0.0, 0.0, 0.2302], ["Ga", 0.1667, 0.3333, 0.2302], ["Ga", 0.3333, 0.6667, 0.2302], ["Ga", 0.3333, 0.1667, 0.2302], ["Ga", 0.5, 0.5, 0.2302], ["Ga", 0.6667, 0.8333, 0.2302], ["Ga", 0.5, 0.0, 0.2302], ["Ga", 0.6667, 0.3333, 0.2302], ["Ga", 0.8333, 0.6667, 0.2302], ["Ga", 0.8333, 0.1667, 0.2302], ["N", 0.1667, 0.6667, 0.2444], ["N", 0.3333, 1.0, 0.2444], ["N", 0.1667, 0.1667, 0.2444], ["N", 0.3333, 0.5, 0.2444], ["N", 0.5, 0.8333, 0.2444], ["N", 0.5, 0.3333, 0.2444], ["N", 0.6667, 0.6667, 0.2444], ["N", 0.8333, 1.0, 0.2444], ["N", 0.6667, 0.1667, 0.2444], ["N", 0.8333, 0.5, 0.2444], ["N", 0.0, 0.8333, 0.2444], ["N", 1.0, 0.3333, 0.2444], ["H", 0.3333, 1.0, 0.267], ["H", 0.1667, 0.1667, 0.267], ["H", 0.3333, 0.5, 0.267], ["H", 0.5, 0.8333, 0.267], ["H", 0.6667, 0.6667, 0.267], ["H", 0.6667, 0.1667, 0.267], ["H", 0.8333, 0.5, 0.267], ["H", 0.0, 0.8333, 0.267], ["H", 1.0, 0.3333, 0.267], ["Al", 0.4331, 0.4734, 0.8726], ["O", 0.7116, 0.5049, 0.9111], ["O", 0.4407, 0.4407, 0.9104], ["O", 0.5126, 0.7288, 0.7115], ["P", 0.1115, 0.5312, 0.7327], ["Al", 0.3469, 0.4623, 0.6732], ["O", 0.3689, 0.5947, 0.8638], ["O", 0.0775, 0.4884, 0.8452], ["Al", 0.675, 0.7432, 0.7835], ["O", 0.3369, 0.9818, 0.9212], ["Al", 0.7398, 0.5107, 0.8708], ["O", 0.1964, 0.1863, 0.9138], ["Al", 0.6947, 0.8602, 0.8913], ["O", 0.2189, 0.8527, 0.7658], ["O", 0.8114, 0.6823, 0.6611], ["O", 0.9144, 0.4364, 0.9312], ["O", 0.6646, 0.4134, 0.7642], ["O", 0.7847, 0.2889, 0.7016], ["O", 0.3437, 0.456, 0.7111], ["O", 0.0843, 0.8696, 0.9087], ["Al", 0.9207, 0.853, 0.7372], ["Al", 0.8083, 0.8486, 0.9423], ["Al", 0.6484, 0.9685, 0.7659], ["Al", 0.3499, 0.3221, 0.9399], ["O", 0.8972, 0.6993, 0.758], ["O", 0.0872, 0.3918, 0.7197], ["O", 0.8282, 0.5273, 0.7031], ["O", 0.6836, 0.8808, 0.9623], ["O", 0.3798, 0.1898, 0.9576], ["O", 0.0339, 0.6833, 0.8107], ["O", 0.7897, 0.6925, 0.958], ["O", 0.5155, 0.0002, 0.96], ["O", 0.1691, 0.6518, 0.71], ["O", 0.7154, 0.633, 0.8045], ["O", 0.9534, 0.4634, 0.6629], ["Al", 0.1956, 0.3173, 0.7307], ["O", 0.5662, 0.0306, 0.7974], ["O", 0.9699, 0.2468, 0.9351], ["Al", 0.8768, 0.6781, 0.8238], ["O", 0.3878, 0.7051, 0.9599], ["Al", 0.6436, 0.4475, 0.8033], ["O", 0.9426, 0.1163, 0.8142], ["O", 0.5127, 0.4928, 0.661], ["O", 0.3152, 0.7303, 0.8096], ["O", 0.1994, 0.3116, 0.6595], ["O", 0.3315, 0.1117, 0.8675], ["Al", 0.6421, 0.0961, 0.8831], ["O", 0.5579, 0.0989, 0.6679], ["O", 0.5092, 0.2748, 0.7118], ["O", 0.085, 0.2712, 0.7731], ["O", 0.7522, 0.1557, 0.8507], ["Al", 0.6439, 0.987, 0.8282], ["O", 0.4623, 0.8299, 0.7635], ["O", 0.1611, 0.1614, 0.7136], ["O", 0.1611, 0.481, 0.9162], ["O", 0.6141, 0.8442, 0.8576], ["O", 0.9747, 0.5073, 0.747], ["Al", 0.0357, 0.0299, 0.8201], ["O", 0.6361, 0.5704, 0.7183], ["O", 0.914, 0.3184, 0.8047], ["O", 0.8351, 0.1381, 0.6623], ["O", 0.3727, 0.1214, 0.7628], ["Al", 0.9703, 0.8644, 0.8818], ["O", 0.7849, 0.4698, 0.8278], ["O", 0.0544, 0.019, 0.8597], ["O", 0.1683, 0.7228, 0.9312], ["P", 0.8245, 0.4132, 0.682], ["O", 0.697, 0.3944, 0.6621], ["Al", 0.4229, 0.7789, 0.8682], ["Al", 0.5417, 0.8708, 0.9396], ["Al", 0.3648, 0.651, 0.7806], ["O", 0.5038, 0.6182, 0.7695], ["Al", 0.3547, 0.1414, 0.8015], ["O", 0.4724, 0.317, 0.8059], ["O", 0.6548, 0.2966, 0.9561], ["O", 0.6306, 0.8496, 0.6654], ["Al", 0.7413, 0.3642, 0.9181], ["Al", 0.0527, 0.8082, 0.7808], ["O", 0.34, 0.3402, 0.7568], ["Al", 0.4375, 0.132, 0.6885], ["Al", 0.214, 0.1642, 0.8752], ["O", 0.8749, 0.6997, 0.8634], ["O", 0.0643, 0.8454, 0.7121], ["O", 0.8678, 0.9116, 0.9038], ["O", 0.6759, 0.005, 0.7192], ["P", 0.9381, 0.2098, 0.7889], ["O", 0.5844, 0.4951, 0.8575], ["O", 0.0311, 0.999, 0.6592], ["P", 0.031, 0.4066, 0.9363], ["Al", 0.0684, 0.161, 0.9394], ["Al", 0.1671, 0.1494, 0.6758], ["O", 0.355, 0.8414, 0.6667], ["O", 0.4977, 0.4744, 0.9614], ["Al", 0.6959, 0.8599, 0.7092], ["Al", 0.2791, 0.6546, 0.9282], ["Al", 0.1581, 0.6664, 0.831], ["O", 0.7499, 0.8428, 0.7505], ["O", 0.3212, 0.9833, 0.7092], ["Al", 0.6112, 0.562, 0.9308], ["O", 0.9672, 0.0025, 0.9589], ["Al", 0.8631, 0.3559, 0.8413], ["Al", 0.2196, 0.985, 0.74], ["O", 0.2019, 0.2957, 0.962], ["O", 0.823, 0.1255, 0.7671], ["Al", 0.8238, 0.5283, 0.7436], ["O", 0.3433, 0.6077, 0.6598], ["O", 0.8537, 0.8641, 0.7021], ["O", 0.3188, 0.9806, 0.8161], ["O", 0.6377, 0.7245, 0.9178], ["Al", 0.9665, 0.832, 0.6781], ["O", 0.1571, 0.8975, 0.9622], ["O", 0.096, 0.7924, 0.6608], ["O", 0.4228, 0.7762, 0.9078], ["O", 0.8069, 0.3922, 0.8774], ["O", 0.2221, 0.5649, 0.7569], ["Al", 0.2078, 0.8139, 0.6916], ["Al", 0.4931, 0.5811, 0.7305], ["O", 0.0672, 0.9639, 0.7604], ["Al", 0.483, 0.2963, 0.7486], ["O", 0.9639, 0.8567, 0.8106], ["Al", 0.7104, 0.1141, 0.6879], ["Al", 0.3788, 0.899, 0.7872], ["O", 0.2575, 0.333, 0.8609], ["Al", 0.6704, 0.5381, 0.6821], ["O", 0.2051, 0.1584, 0.8089], ["O", 0.4976, 0.9759, 0.8604], ["O", 0.3238, 0.1521, 0.6627], ["P", 0.1906, 0.8708, 0.9304], ["Al", 0.2231, 0.4607, 0.8441], ["Al", 0.2579, 0.3219, 0.791], ["Al", 0.4529, 0.7662, 0.6784], ["O", 0.6003, 0.1923, 0.9075], ["O", 0.2511, 0.7813, 0.8613], ["O", 0.6679, 0.9885, 0.9095], ["O", 0.0923, 0.4739, 0.9671], ["O", 0.6768, 0.8849, 0.8013], ["Al", 0.4913, 0.13, 0.9402], ["O", 0.2888, 0.4758, 0.808], ["Al", 0.3358, 0.9693, 0.8546]]}, "structure_after_r2scan": {"lattice_angstrom": [[9.567, 5.524, 0.0], [-9.567, 5.524, 0.0], [0.0, 0.0, 45.134]], "sites_fractional": [["Ga", 0.9937, 0.4955, 0.6219], ["Ga", 0.1604, 0.8276, 0.6228], ["Ga", 0.9991, 0.9979, 0.6191], ["Ga", 0.1655, 0.3287, 0.6191], ["Ga", 0.3306, 0.6616, 0.6207], ["Ga", 0.3313, 0.163, 0.6211], ["Ga", 0.5029, 0.5001, 0.6195], ["Ga", 0.6634, 0.8376, 0.6249], ["Ga", 0.4929, 0.9974, 0.6294], ["Ga", 0.6672, 0.3327, 0.6205], ["Ga", 0.8296, 0.6681, 0.6206], ["Ga", 0.8316, 0.1616, 0.6231], ["N", 0.1623, 0.6607, 0.6086], ["N", 0.3312, 0.9949, 0.6095], ["N", 0.1669, 0.1637, 0.6058], ["N", 0.3332, 0.4956, 0.606], ["N", 0.4962, 0.8358, 0.6093], ["N", 0.4997, 0.3301, 0.6074], ["N", 0.6637, 0.6712, 0.6074], ["N", 0.8305, 0.9956, 0.6075], ["N", 0.6634, 0.1637, 0.6089], ["N", 0.8319, 0.5013, 0.6069], ["N", 0.997, 0.8302, 0.6061], ["N", 0.9986, 0.3316, 0.608], ["Ga", 0.166, 0.6659, 0.5647], ["Ga", 0.3344, 0.9987, 0.5655], ["Ga", 0.167, 0.1661, 0.5633], ["Ga", 0.3335, 0.4997, 0.5634], ["Ga", 0.5005, 0.8354, 0.5656], ["Ga", 0.5, 0.3326, 0.564], ["Ga", 0.6667, 0.6688, 0.5643], ["Ga", 0.8321, 0.9988, 0.5645], ["Ga", 0.6655, 0.1651, 0.5654], ["Ga", 0.8334, 0.5006, 0.5639], ["Ga", 0.9998, 0.8329, 0.5637], ["Ga", 0.9991, 0.3327, 0.5645], ["N", 0.0, 0.5, 0.5499], ["N", 0.1667, 0.8333, 0.5499], ["N", 0.0, 0.0, 0.5499], ["N", 0.1667, 0.3333, 0.5499], ["N", 0.3333, 0.6667, 0.5499], ["N", 0.3333, 0.1667, 0.5499], ["N", 0.5, 0.5, 0.5499], ["N", 0.6667, 0.8333, 0.5499], ["N", 0.5, 0.0, 0.5499], ["N", 0.6667, 0.3333, 0.5499], ["N", 0.8333, 0.6667, 0.5499], ["N", 0.8333, 0.1667, 0.5499], ["Ga", 0.0, 0.5, 0.5066], ["Ga", 0.1667, 0.8333, 0.5066], ["Ga", 0.0, 0.0, 0.5066], ["Ga", 0.1667, 0.3333, 0.5066], ["Ga", 0.3333, 0.6667, 0.5066], ["Ga", 0.3333, 0.1667, 0.5066], ["Ga", 0.5, 0.5, 0.5066], ["Ga", 0.6667, 0.8333, 0.5066], ["Ga", 0.5, 0.0, 0.5066], ["Ga", 0.6667, 0.3333, 0.5066], ["Ga", 0.8333, 0.6667, 0.5066], ["Ga", 0.8333, 0.1667, 0.5066], ["N", 0.1667, 0.6667, 0.4924], ["N", 0.3333, 1.0, 0.4924], ["N", 0.1667, 0.1667, 0.4924], ["N", 0.3333, 0.5, 0.4924], ["N", 0.5, 0.8333, 0.4924], ["N", 0.5, 0.3333, 0.4924], ["N", 0.6667, 0.6667, 0.4924], ["N", 0.8333, 1.0, 0.4924], ["N", 0.6667, 0.1667, 0.4924], ["N", 0.8333, 0.5, 0.4924], ["N", 0.0, 0.8333, 0.4924], ["N", 1.0, 0.3333, 0.4924], ["Ga", 0.1667, 0.6667, 0.449], ["Ga", 0.3333, 1.0, 0.449], ["Ga", 0.1667, 0.1667, 0.449], ["Ga", 0.3333, 0.5, 0.449], ["Ga", 0.5, 0.8333, 0.449], ["Ga", 0.5, 0.3333, 0.449], ["Ga", 0.6667, 0.6667, 0.449], ["Ga", 0.8333, 1.0, 0.449], ["Ga", 0.6667, 0.1667, 0.449], ["Ga", 0.8333, 0.5, 0.449], ["Ga", 0.0, 0.8333, 0.449], ["Ga", 1.0, 0.3333, 0.449], ["N", 0.0, 0.5, 0.4348], ["N", 0.1667, 0.8333, 0.4348], ["N", 0.0, 0.0, 0.4348], ["N", 0.1667, 0.3333, 0.4348], ["N", 0.3333, 0.6667, 0.4348], ["N", 0.3333, 0.1667, 0.4348], ["N", 0.5, 0.5, 0.4348], ["N", 0.6667, 0.8333, 0.4348], ["N", 0.5, 0.0, 0.4348], ["N", 0.6667, 0.3333, 0.4348], ["N", 0.8333, 0.6667, 0.4348], ["N", 0.8333, 0.1667, 0.4348], ["Ga", 0.0, 0.5, 0.3915], ["Ga", 0.1667, 0.8333, 0.3915], ["Ga", 0.0, 0.0, 0.3915], ["Ga", 0.1667, 0.3333, 0.3915], ["Ga", 0.3333, 0.6667, 0.3915], ["Ga", 0.3333, 0.1667, 0.3915], ["Ga", 0.5, 0.5, 0.3915], ["Ga", 0.6667, 0.8333, 0.3915], ["Ga", 0.5, 0.0, 0.3915], ["Ga", 0.6667, 0.3333, 0.3915], ["Ga", 0.8333, 0.6667, 0.3915], ["Ga", 0.8333, 0.1667, 0.3915], ["N", 0.1667, 0.6667, 0.3773], ["N", 0.3333, 1.0, 0.3773], ["N", 0.1667, 0.1667, 0.3773], ["N", 0.3333, 0.5, 0.3773], ["N", 0.5, 0.8333, 0.3773], ["N", 0.5, 0.3333, 0.3773], ["N", 0.6667, 0.6667, 0.3773], ["N", 0.8333, 1.0, 0.3773], ["N", 0.6667, 0.1667, 0.3773], ["N", 0.8333, 0.5, 0.3773], ["N", 0.0, 0.8333, 0.3773], ["N", 1.0, 0.3333, 0.3773], ["H", 0.3333, 1.0, 0.3547], ["H", 0.1667, 0.1667, 0.3547], ["H", 0.3333, 0.5, 0.3547], ["H", 0.5, 0.8333, 0.3547], ["H", 0.6667, 0.6667, 0.3547], ["H", 0.6667, 0.1667, 0.3547], ["H", 0.8333, 0.5, 0.3547], ["H", 0.0, 0.8333, 0.3547], ["H", 1.0, 0.3333, 0.3547], ["Ga", 0.0075, 0.5015, 0.0008], ["Ga", 0.1674, 0.8409, 0.9999], ["Ga", 0.0019, 0.0017, 0.9994], ["Ga", 0.1729, 0.335, 0.0004], ["Ga", 0.3392, 0.672, 0.9988], ["Ga", 0.3401, 0.171, 0.9981], ["Ga", 0.5021, 0.5009, 0.0007], ["Ga", 0.666, 0.8367, 0.0014], ["Ga", 0.5028, 0.0003, 0.0004], ["Ga", 0.6676, 0.335, 0.9958], ["Ga", 0.8293, 0.6724, 0.9965], ["Ga", 0.8332, 0.1651, 0.0073], ["N", 0.171, 0.6739, 0.0131], ["N", 0.3375, 0.0042, 0.0137], ["N", 0.1703, 0.1644, 0.014], ["N", 0.3345, 0.5037, 0.014], ["N", 0.5015, 0.8365, 0.0154], ["N", 0.5053, 0.3349, 0.0143], ["N", 0.6659, 0.6694, 0.0146], ["N", 0.8365, 0.0006, 0.0156], ["N", 0.6687, 0.1706, 0.0141], ["N", 0.837, 0.504, 0.0103], ["N", 0.9967, 0.8332, 0.0135], ["N", 0.0025, 0.3309, 0.0152], ["Ga", 0.1685, 0.6689, 0.057], ["Ga", 0.3338, 0.0013, 0.057], ["Ga", 0.1676, 0.1657, 0.0571], ["Ga", 0.334, 0.5011, 0.0572], ["Ga", 0.4999, 0.8336, 0.0579], ["Ga", 0.5005, 0.333, 0.057], ["Ga", 0.6666, 0.6666, 0.0574], ["Ga", 0.834, 0.9986, 0.0587], ["Ga", 0.665, 0.1676, 0.0578], ["Ga", 0.8327, 0.5007, 0.0558], ["Ga", 0.9987, 0.8327, 0.0569], ["Ga", 0.0018, 0.3339, 0.0586], ["N", 0.0, 0.5, 0.0717], ["N", 0.1667, 0.8333, 0.0717], ["N", 0.0, 0.0, 0.0717], ["N", 0.1667, 0.3333, 0.0717], ["N", 0.3333, 0.6667, 0.0717], ["N", 0.3333, 0.1667, 0.0717], ["N", 0.5, 0.5, 0.0717], ["N", 0.6667, 0.8333, 0.0717], ["N", 0.5, 0.0, 0.0717], ["N", 0.6667, 0.3333, 0.0717], ["N", 0.8333, 0.6667, 0.0717], ["N", 0.8333, 0.1667, 0.0717], ["Ga", 0.0, 0.5, 0.1151], ["Ga", 0.1667, 0.8333, 0.1151], ["Ga", 0.0, 0.0, 0.1151], ["Ga", 0.1667, 0.3333, 0.1151], ["Ga", 0.3333, 0.6667, 0.1151], ["Ga", 0.3333, 0.1667, 0.1151], ["Ga", 0.5, 0.5, 0.1151], ["Ga", 0.6667, 0.8333, 0.1151], ["Ga", 0.5, 0.0, 0.1151], ["Ga", 0.6667, 0.3333, 0.1151], ["Ga", 0.8333, 0.6667, 0.1151], ["Ga", 0.8333, 0.1667, 0.1151], ["N", 0.1667, 0.6667, 0.1293], ["N", 0.3333, 1.0, 0.1293], ["N", 0.1667, 0.1667, 0.1293], ["N", 0.3333, 0.5, 0.1293], ["N", 0.5, 0.8333, 0.1293], ["N", 0.5, 0.3333, 0.1293], ["N", 0.6667, 0.6667, 0.1293], ["N", 0.8333, 1.0, 0.1293], ["N", 0.6667, 0.1667, 0.1293], ["N", 0.8333, 0.5, 0.1293], ["N", 0.0, 0.8333, 0.1293], ["N", 1.0, 0.3333, 0.1293], ["Ga", 0.1667, 0.6667, 0.1726], ["Ga", 0.3333, 1.0, 0.1726], ["Ga", 0.1667, 0.1667, 0.1726], ["Ga", 0.3333, 0.5, 0.1726], ["Ga", 0.5, 0.8333, 0.1726], ["Ga", 0.5, 0.3333, 0.1726], ["Ga", 0.6667, 0.6667, 0.1726], ["Ga", 0.8333, 1.0, 0.1726], ["Ga", 0.6667, 0.1667, 0.1726], ["Ga", 0.8333, 0.5, 0.1726], ["Ga", 0.0, 0.8333, 0.1726], ["Ga", 1.0, 0.3333, 0.1726], ["N", 0.0, 0.5, 0.1868], ["N", 0.1667, 0.8333, 0.1868], ["N", 0.0, 0.0, 0.1868], ["N", 0.1667, 0.3333, 0.1868], ["N", 0.3333, 0.6667, 0.1868], ["N", 0.3333, 0.1667, 0.1868], ["N", 0.5, 0.5, 0.1868], ["N", 0.6667, 0.8333, 0.1868], ["N", 0.5, 0.0, 0.1868], ["N", 0.6667, 0.3333, 0.1868], ["N", 0.8333, 0.6667, 0.1868], ["N", 0.8333, 0.1667, 0.1868], ["Ga", 0.0, 0.5, 0.2302], ["Ga", 0.1667, 0.8333, 0.2302], ["Ga", 0.0, 0.0, 0.2302], ["Ga", 0.1667, 0.3333, 0.2302], ["Ga", 0.3333, 0.6667, 0.2302], ["Ga", 0.3333, 0.1667, 0.2302], ["Ga", 0.5, 0.5, 0.2302], ["Ga", 0.6667, 0.8333, 0.2302], ["Ga", 0.5, 0.0, 0.2302], ["Ga", 0.6667, 0.3333, 0.2302], ["Ga", 0.8333, 0.6667, 0.2302], ["Ga", 0.8333, 0.1667, 0.2302], ["N", 0.1667, 0.6667, 0.2444], ["N", 0.3333, 1.0, 0.2444], ["N", 0.1667, 0.1667, 0.2444], ["N", 0.3333, 0.5, 0.2444], ["N", 0.5, 0.8333, 0.2444], ["N", 0.5, 0.3333, 0.2444], ["N", 0.6667, 0.6667, 0.2444], ["N", 0.8333, 1.0, 0.2444], ["N", 0.6667, 0.1667, 0.2444], ["N", 0.8333, 0.5, 0.2444], ["N", 0.0, 0.8333, 0.2444], ["N", 1.0, 0.3333, 0.2444], ["H", 0.3333, 1.0, 0.267], ["H", 0.1667, 0.1667, 0.267], ["H", 0.3333, 0.5, 0.267], ["H", 0.5, 0.8333, 0.267], ["H", 0.6667, 0.6667, 0.267], ["H", 0.6667, 0.1667, 0.267], ["H", 0.8333, 0.5, 0.267], ["H", 0.0, 0.8333, 0.267], ["H", 1.0, 0.3333, 0.267], ["Al", 0.4335, 0.4824, 0.8721], ["O", 0.7097, 0.5105, 0.9106], ["O", 0.439, 0.4472, 0.9099], ["O", 0.513, 0.7327, 0.7116], ["P", 0.1107, 0.5374, 0.7333], ["Al", 0.3457, 0.4661, 0.6734], ["O", 0.3708, 0.6046, 0.8634], ["O", 0.0798, 0.5, 0.845], ["Al", 0.6766, 0.7548, 0.7834], ["O", 0.3375, 0.9883, 0.9205], ["Al", 0.7403, 0.519, 0.8702], ["O", 0.1956, 0.1942, 0.9131], ["Al", 0.6954, 0.8677, 0.8908], ["O", 0.2235, 0.866, 0.7664], ["O", 0.8095, 0.6836, 0.6613], ["O", 0.9136, 0.4415, 0.9305], ["O", 0.6632, 0.4198, 0.7649], ["O", 0.784, 0.291, 0.7015], ["O", 0.3371, 0.4631, 0.711], ["O", 0.0849, 0.8788, 0.9084], ["Al", 0.9226, 0.8593, 0.7368], ["Al", 0.808, 0.8537, 0.9417], ["Al", 0.6525, 0.9826, 0.7658], ["Al", 0.3481, 0.3272, 0.9392], ["O", 0.8994, 0.7063, 0.7579], ["O", 0.0843, 0.3976, 0.7203], ["O", 0.8244, 0.5284, 0.7037], ["O", 0.6824, 0.8846, 0.9619], ["O", 0.379, 0.1949, 0.957], ["O", 0.0355, 0.6937, 0.8107], ["O", 0.7905, 0.6988, 0.9578], ["O", 0.5152, 0.0062, 0.9595], ["O", 0.1648, 0.6557, 0.7102], ["O", 0.716, 0.6441, 0.8044], ["O", 0.9522, 0.4679, 0.6633], ["Al", 0.1925, 0.3232, 0.7321], ["O", 0.5713, 0.0446, 0.7972], ["O", 0.9697, 0.2528, 0.9343], ["Al", 0.8775, 0.6884, 0.8234], ["O", 0.3862, 0.7109, 0.9593], ["Al", 0.64, 0.4587, 0.8038], ["O", 0.947, 0.1272, 0.8137], ["O", 0.5109, 0.4938, 0.6612], ["O", 0.318, 0.7421, 0.81], ["O", 0.2007, 0.3143, 0.6594], ["O", 0.3355, 0.1252, 0.8673], ["Al", 0.6455, 0.1051, 0.8827], ["O", 0.5583, 0.1023, 0.6675], ["O", 0.5117, 0.2812, 0.7105], ["O", 0.0936, 0.2824, 0.7727], ["O", 0.756, 0.1658, 0.8504], ["Al", 0.6491, 0.9995, 0.8277], ["O", 0.4657, 0.8421, 0.7637], ["O", 0.165, 0.1696, 0.7142], ["O", 0.1603, 0.4875, 0.9156], ["O", 0.6164, 0.8543, 0.857], ["O", 0.9744, 0.5134, 0.7479], ["Al", 0.0392, 0.0404, 0.8194], ["O", 0.6283, 0.5686, 0.7189], ["O", 0.9206, 0.3302, 0.8042], ["O", 0.8365, 0.1438, 0.662], ["O", 0.3778, 0.1366, 0.7625], ["Al", 0.9718, 0.8739, 0.8813], ["O", 0.784, 0.4786, 0.8273], ["O", 0.0569, 0.0284, 0.8592], ["O", 0.1681, 0.7288, 0.9296], ["P", 0.823, 0.4162, 0.6824], ["O", 0.6971, 0.3977, 0.6621], ["Al", 0.4246, 0.7892, 0.8676], ["Al", 0.5422, 0.8781, 0.9391], ["Al", 0.3664, 0.6619, 0.7809], ["O", 0.5053, 0.6301, 0.7698], ["Al", 0.3579, 0.1521, 0.8012], ["O", 0.462, 0.3346, 0.8057], ["O", 0.6544, 0.3023, 0.9558], ["O", 0.6288, 0.8559, 0.665], ["Al", 0.7415, 0.3715, 0.9172], ["Al", 0.0552, 0.8178, 0.7807], ["O", 0.35, 0.3576, 0.7559], ["Al", 0.4383, 0.1354, 0.6882], ["Al", 0.215, 0.1742, 0.8746], ["O", 0.875, 0.7088, 0.8631], ["O", 0.0637, 0.8511, 0.7118], ["O", 0.869, 0.9205, 0.9034], ["O", 0.6766, 0.0107, 0.7193], ["P", 0.9463, 0.2222, 0.7883], ["O", 0.5841, 0.502, 0.8569], ["O", 0.0315, 0.0033, 0.6595], ["P", 0.0307, 0.4126, 0.9357], ["Al", 0.067, 0.1658, 0.9387], ["Al", 0.168, 0.1532, 0.6764], ["O", 0.3527, 0.8445, 0.6674], ["O", 0.4964, 0.4794, 0.9608], ["Al", 0.6956, 0.8638, 0.7104], ["Al", 0.2798, 0.6615, 0.9272], ["Al", 0.1599, 0.6783, 0.8312], ["O", 0.7532, 0.8503, 0.7504], ["O", 0.3213, 0.9899, 0.7095], ["Al", 0.6088, 0.567, 0.9301], ["O", 0.9666, 0.008, 0.9585], ["Al", 0.8666, 0.3666, 0.8406], ["Al", 0.2238, 0.9967, 0.7405], ["O", 0.2003, 0.2996, 0.9616], ["O", 0.8298, 0.1379, 0.7665], ["Al", 0.8248, 0.534, 0.7445], ["O", 0.346, 0.6127, 0.6595], ["O", 0.8514, 0.8666, 0.7018], ["O", 0.3265, 0.9947, 0.8163], ["O", 0.6398, 0.7308, 0.9171], ["Al", 0.9649, 0.8347, 0.6781], ["O", 0.1581, 0.9008, 0.9618], ["O", 0.0953, 0.7963, 0.6609], ["O", 0.4248, 0.7839, 0.9073], ["O", 0.8077, 0.401, 0.8768], ["O", 0.2244, 0.5757, 0.7569], ["Al", 0.206, 0.8189, 0.6922], ["Al", 0.4867, 0.5824, 0.7312], ["O", 0.0687, 0.9713, 0.7599], ["Al", 0.4871, 0.3094, 0.7468], ["O", 0.9655, 0.8667, 0.8102], ["Al", 0.711, 0.1172, 0.6875], ["Al", 0.3834, 0.9107, 0.7875], ["O", 0.2583, 0.3425, 0.8602], ["Al", 0.6673, 0.5389, 0.6829], ["O", 0.2078, 0.1668, 0.808], ["O", 0.5001, 0.9861, 0.8603], ["O", 0.3228, 0.1533, 0.6625], ["P", 0.1912, 0.8771, 0.9297], ["Al", 0.2242, 0.471, 0.8436], ["Al", 0.2848, 0.3402, 0.7923], ["Al", 0.4523, 0.7709, 0.6787], ["O", 0.6008, 0.1994, 0.907], ["O", 0.2531, 0.7938, 0.8613], ["O", 0.6686, 0.9955, 0.9091], ["O", 0.0907, 0.4787, 0.9665], ["O", 0.6816, 0.8983, 0.8009], ["Al", 0.4921, 0.1367, 0.9397], ["O", 0.2933, 0.4886, 0.8078], ["Al", 0.3395, 0.9819, 0.855]]}, "definitions": "The barrier for holes is the channel's valence edge less the insulator's, and that for electrons is the insulator's conduction edge less the channel's. By our own rule, the glass's valence edge passes over one filled level for every 20 anions, which in oxides usually puts it 0.2 to 0.7 eV under the highest, and with nitrogen can put it further. Its conduction edge passes over up to as many empty levels that are spread over fewer than ten atoms.", "run_times": ["r²SCAN and HSE06 on the channel's crystal (4 atoms): 11 s on 16 vCPUs (Intel Xeon).", "melt, quench and vibrations of the glass with PET-MAD, 6 runs (125 atoms): 2,635 to 2,903 s each on 4 vCPUs (AMD EPYC).", "r²SCAN relaxation of the glass in the DFT code, 6 runs (125 atoms): 137 to 441 s each on 16 vCPUs (AMD EPYC, Intel Xeon).", "levels of the glass in the DFT code, once with HSE06 and twice with dielectric-dependent PBE0, 6 runs (125 atoms): 183 to 365 s each on 16 vCPUs (AMD EPYC, Intel Xeon).", "melt and quench of the insulator on the channel with PET-MAD, 10 runs (307 atoms): 667 to 1,964 s each on 16 vCPUs (AMD EPYC, Intel Xeon).", "r²SCAN relaxation of the stack in the DFT code, 10 runs (397 atoms): 313 to 901 s each on 16 vCPUs (AMD EPYC, Intel Xeon)."]}